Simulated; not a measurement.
{"property": "binding of a point defect to a dislocation", "host": "AlSb", "host_structure": "zinc-blende", "dislocation": "30° Shockley partial", "burgers_vector": "1/6⟨112⟩, 2.52 Å long", "line": "⟨110⟩", "glide_plane": "{111}", "core": "Al core", "form": "glide set, with its core atoms paired along the line", "defect": "interstitial Li", "series": ["Interstitials at the 30° Shockley partial (Al core) in AlSb, by defect", "Interstitial Li at the dislocations of AlSb, by dislocation"], "definition": "The defect's energy in the perfect crystal less that at its best place found at the core, each over the same cell without it, so that a positive value means attraction. The defect is defined by the atoms added and removed, and may take any shape. The main value has the Fermi level at the middle of each method's own gap, and on each side the charge that HSE06 makes stable there, among those found. The cores' own bands keep their filling.", "cell": "A periodic cell of 576 atoms, 17.5 Å long along the line, has two straight dislocations of opposite sign, joined by a ribbon of intrinsic stacking fault. Each lies 21 Å from the nearest other, and the cell was strained to cancel its mean stress, except along the line. The two cores are chemically unlike, and can carry opposite charges, which shifts each one's electrostatic potential. One dislocation takes the defect.", "method": "Plane-wave PAW DFT in our DFT code, at 0 K, with no vibrations or spin–orbit coupling. Every run has a cutoff of 330 eV (the middle of its fade, and below the program's default for many elements), with our DFT code's larger frozen core for Sb, and Gaussian smearing of 0.01 eV. r²SCAN relaxed the structures, at its own lattice. The values in HSE06 and a dielectric-dependent r²SCAN hybrid (9.7% exact exchange, which is 1/ε∞ in r²SCAN) are single points on those. Each supercell's energy follows our DFT code's search for lower electronic states, magnetic ones included. The reference is a perfect supercell of 576 atoms with the same length along the line. Forces are under 0.02 eV/Å, at the k-point (¼, ¼, ¼). Charged cells have Kumagai and Oba's correction, with r²SCAN's static permittivity (a mean of 11.6), and the two cells are aligned by the potential at the atoms farthest from the cores. A charge counts only where our own test finds its carriers bound to the defect, and not spread through the cell or along a core. A carrier that only a hybrid's own relaxation would trap is missed.", "search": "At the core the learned potential PET-MAD made 96 relaxations, from unlike hollows and other places and from random leaps. At each charge of the main search another learned potential relaxed 76 starts. In 48 more in all, the interstitial had changed places with a near atom. DFT relaxed 16 structures: the lowest of those, and at other charges its own lowest and some with a bond opened. The perfect crystal was searched likewise, with 11 in DFT.", "known_errors": "This kind of calculation missed its small check against measurements. In Si, r²SCAN binds neutral O 44% and neutral B 90% more strongly than measured, and neutral Au 53% more weakly, though measurements average over sites. A weaker check of sites, mostly against images of nitride alloys, passed with 9 of 10: in eight cases in GaN, AlN and diamond (four from one experiment) r²SCAN puts the solute on the observed side of the core, as its size alone would, and in GaN it picks the dislocation that gathers more Al, but not the one that gathers more Mg. Binding energies in other hosts, and the charge levels, are unchecked. In 15 repeats, a cell with 1.8 times the atoms changed r²SCAN's binding by 0.025 eV (3%) on average, and by up to 0.08 eV (20%) for a charged dopant in GaAs. In 5, a longer line changed it by 0.016 eV (1%) on average. In 29 random cases, two searches from different seeds, one twice as wide and neither with exchanges of atoms, gave main values within 0.05 eV in 25. For a vacancy and an interstitial in SiC they differed by 0.6 and 0.7 eV (19 and 66%). In 6 cases the energy at some charge differed by over 0.1 eV, so the other charges and the levels are less sure. On 67 bindings in 14 semiconductors, r²SCAN in VASP differed by 0.024 eV (2%) on average, and at most by 0.18 eV (43%), for Cu in InP. That leaves out five in which VASP ended in another spin state, and those in which it gave no value. In 58 tests of r²SCAN, PBEsol and RPBE on small cells, these settings gave forces within 0.5% of those at 600 eV with the default cores.", "doubts": ["A charged defect's binding here includes the electrostatic potential of a charged line, which depends on the distance to the other core, and in a real crystal on its screening."], "charge": {"at_the_core": 1, "in_the_perfect_crystal": 1}, "binding_energy_eV": {"r²SCAN": 0.58, "HSE06": 0.56, "dielectric-dependent r²SCAN hybrid": 0.58}, "agreement": "All find attraction. They span 0.02 eV, or 3% of their mean size.", "by_charge": {"+3": {"r²SCAN at the core": "3 Al + 4 Sb at 2.71–3.09 Å, 0.0 μB, but not stable while the clean core is neutral, so the core itself may hold these carriers", "r²SCAN in the perfect crystal": "leaves holes in a band"}, "+2": {"r²SCAN at the core": "4 Al + 5 Sb at 2.95–3.49 Å, 1.0 μB, but not stable while the clean core is neutral, so the core itself may hold these carriers", "r²SCAN in the perfect crystal": "not calculated"}, "+1": {"r²SCAN at the core": "6 Sb + 5 Al at 3.08–3.82 Å, 0.0 μB", "r²SCAN in the perfect crystal": "4 Sb + 6 Al at 2.73–3.14 Å, 0.0 μB", "binding_eV": {"r²SCAN": 0.58, "HSE06": 0.56}}, "0": {"r²SCAN at the core": "changes the other dislocation's bonds, probably by passing carriers to it", "r²SCAN in the perfect crystal": "1 Al + 4 Sb at 2.50–2.85 Å, 1.0 μB, and metastable, as freeing carriers to a band gains 0.78 eV"}, "−1": {"r²SCAN at the core": "changes the other dislocation's bonds, probably by passing carriers to it", "r²SCAN in the perfect crystal": "4 Sb + 1 Al at 2.53–2.80 Å, 0.0 μB"}, "−3": {"r²SCAN at the core": "not calculated", "r²SCAN in the perfect crystal": "leaves electrons in a band"}}, "charge_levels": {"about": "Transitions between the charges that count, in eV above the perfect crystal's valence edge, so with no shallow, hydrogen-like ones. HSE06 has only the charges that r²SCAN makes stable, or nearly so, in or near its gap, at the core or in the crystal. The core's are given only within the window in which the clean core stays neutral, as judged by the clean array's bands and by opening a bond to trap two carriers.", "r²SCAN": {"crystal's_gap": 1.52, "in_the_perfect_crystal": "none found", "window": [0.14, 1.0], "at_the_core": "none found", "binding_eV_with_the_Fermi_level_at_the_window's_ends": [0.58, 0.58]}, "HSE06": {"crystal's_gap": 1.79, "in_the_perfect_crystal": {"+1/−1": 1.7}, "window": [0.28, 1.35], "at_the_core": "none found", "binding_eV_with_the_Fermi_level_at_the_window's_ends": [0.56, 0.56]}}, "by_place": {"about": "r²SCAN's binding at each unlike place that it relaxed, with the charge +1 there and in the perfect crystal.", "columns": ["x from the core's middle (Å)", "y", "the clean site's volume (% over the crystal's)", "nearest atoms", "binding (eV)"], "rows": [[0.1, 0.8, 1.9, "6 Sb + 5 Al at 3.08–3.82 Å", 0.58], [-2.4, 2.1, -0.8, "4 Sb + 6 Al at 2.70–3.24 Å", 0.19]]}, "structures_in_r²SCAN": {"about": "Of the main states. Atoms are given in Å from the guest, with z along the line, and at the core y normal to {111}. The crystal's nearest neighbours are 2.68 Å apart. An interstitial's clean site is the six nearest atoms of the clean cell. A Löwdin charge depends on its basis, and suits only a comparison of the two places.", "clean_core": {"period_ang": 8.74, "in_8.74_ang_of_line": {"rings_of_3_4_5_or_7_atoms": {"5": 3}, "atoms_without_their_four_usual_neighbours": {"Al bonded to 1 Al and 3 Sb": 2}}, "shortest_and_longest_bonds_ang": {"Al–Sb": [2.63, 2.77], "Al–Al": [2.62, 2.62]}, "least_and_greatest_bond_angle_deg": [86, 129]}, "at_the_core": {"ang_from_the_core's_middle": 0.8, "side": "the extra half-plane's (compressed)", "clean_site's_Voronoi_volume_percent_over_the_crystal's": 1.9, "electron's_potential_energy_at_the_clean_site_over_the_far_atoms'_eV": 0.44, "nearest_atoms": "6 Sb + 5 Al at 3.08–3.82 Å", "host_atoms_that_moved_over_0.3_bonds": 0, "Lowdin_charge_e": 0.75, "moment_added_to_the_cell_muB": 0.0, "charge_correction_eV": 0.06, "atoms": ["Li 0.00 0.00 0.00", "Sb 2.11 -1.40 1.74", "Sb -2.08 -1.39 -1.82", "Al -0.01 -0.27 3.11", "Sb 0.07 2.25 -2.17", "Al 0.07 -0.27 -3.16", "Sb 0.02 2.27 2.21", "Al -1.22 3.12 0.03", "Al -3.50 -0.52 0.31", "Al 3.54 -0.52 -0.38", "Sb -2.32 -1.45 2.54", "Sb 2.37 -1.46 -2.61", "Sb -3.68 2.15 0.21", "Sb 3.75 2.16 -0.19", "Al 2.53 3.10 2.02", "Al 2.57 3.10 -2.37", "Al -1.93 -4.06 -1.42", "Al 1.96 -4.08 1.31"]}, "in_the_perfect_crystal": {"nearest_atoms": "4 Sb + 6 Al at 2.73–3.14 Å", "host_atoms_that_moved_over_0.3_bonds": 0, "Lowdin_charge_e": 0.73, "moment_added_to_the_cell_muB": 0.0, "charge_correction_eV": 0.06, "atoms": ["Li 0.00 0.00 0.00", "Sb 0.00 -2.73 0.00", "Sb -1.29 0.91 -2.23", "Sb -1.29 0.91 2.23", "Sb 2.57 0.91 0.00", "Al 2.56 -1.81 0.00", "Al -1.28 -1.81 2.22", "Al -1.28 -1.81 -2.22", "Al 1.28 1.81 2.21", "Al 1.28 1.81 -2.22", "Al -2.56 1.81 0.00"]}}, "run_times": ["r²SCAN relaxation of the host alone in the dipole's cell, with a search for lower electronic states, in our DFT code (576 atoms): 37 s on one H100.", "a search of a defect's sites and shapes, with the learned potential PET-MAD, 2 runs (576 atoms): 330 to 360 s each on 16 vCPUs (AMD EPYC).", "r²SCAN relaxation of the defect in the dipole's cell, with a search for lower electronic states, in our DFT code, 16 runs (577 atoms): 36 to 227 s each on one H100.", "relaxations with a learned potential, and not DFT, 13 runs (577 atoms): 3 to 19 s each on one shared H100.", "r²SCAN relaxation of the host after the guest has left, in the dipole's cell, with a search for lower electronic states, in our DFT code (576 atoms): 47 s on one H100.", "HSE06 single point of the defect in the dipole's cell, with a search for lower electronic states, in our DFT code, 2 runs (577 atoms): 65 to 67 s each on one H100.", "HSE06 single point of the host alone in the dipole's cell, with a search for lower electronic states, in our DFT code (576 atoms): 66 s on one H100.", "r²SCAN relaxation of carriers that the clean core traps, in the dipole's cell, with a search for lower electronic states, in our DFT code, 2 runs (576 atoms): 34 to 206 s each on one H100.", "HSE06 single point of carriers that the clean core traps, in the dipole's cell, with a search for lower electronic states, in our DFT code (576 atoms): 61 s on one H100.", "dielectric-dependent r²SCAN hybrid single point of the defect in the dipole's cell, with a search for lower electronic states, in our DFT code (577 atoms): 92 s on one H100.", "dielectric-dependent r²SCAN hybrid single point of the host alone in the dipole's cell, with a search for lower electronic states, in our DFT code (576 atoms): 89 s on one H100.", "r²SCAN relaxation of the host alone in the perfect supercell, with a search for lower electronic states, in our DFT code (576 atoms): 31 s on one H100.", "r²SCAN relaxation of the defect in the perfect supercell, with a search for lower electronic states, in our DFT code, 11 runs (577 atoms): 35 to 68 s each on one H100.", "HSE06 single point of the defect in the perfect supercell, with a search for lower electronic states, in our DFT code, 2 runs (577 atoms): 66 to 71 s each on one H100.", "HSE06 single point of the host alone in the perfect supercell, with a search for lower electronic states, in our DFT code (576 atoms): 67 s on one H100.", "dielectric-dependent r²SCAN hybrid single point of the defect in the perfect supercell, with a search for lower electronic states, in our DFT code (577 atoms): 94 s on one H100.", "dielectric-dependent r²SCAN hybrid single point of the host alone in the perfect supercell, with a search for lower electronic states, in our DFT code (576 atoms): 93 s on one H100."]}